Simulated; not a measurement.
{"formula": "Sr2InUO6", "space_group": "P2_1/c", "property": "refractive index and optical absorption", "method": {"name": "r²SCAN+U by independent particles, moved to HSE06's gap, without excitons, local fields, phonons or spin–orbit coupling", "program": "dft", "known_error": "We have no test on magnets, and in our tests on 54 other crystals with direct gaps over 1.2 eV, it missed the refractive index measured below the gap by 3% on average."}, "notes": ["In a magnet one shift for all transitions is crude, and those within an ion's own shell, which colour many such crystals, are missing. With uranium, spin–orbit coupling could lower the edge by anything from almost nothing to about 1.2 eV, and no value from this spectrum is corrected for that. If p, d or f levels of uranium form a band edge, spin–orbit coupling mixes them, which can brighten a weak or forbidden transition, though not one that parity forbids, and can shrink the spread between polarisations. r²SCAN+U misplaces the f levels of uranium, so the transitions from or to them are unreliable.", "Spin–orbit coupling, which is left out, splits a partly filled f shell, and may change the gap and this spectrum markedly.", "The onsets share the error of HSE06's gap. We have no test on such magnets, and in our tests on four magnetic dioxides of actinides HSE06 missed the measured gap by 0.3 eV on average.", "Coordinates of k are in the reciprocal axes of the conventional cell.", "The remaining notes are on the crystal's structure and ground state.", "The ground state's moments on uranium are the spins alone, without the orbital moments that spin–orbit coupling brings. The real moments on uranium, and their order, may be quite different, or they may vanish.", "In our tests on UO₂, CeO₂ and CeF₃, the gap in r²SCAN+U was about 1 to 3 eV too narrow (against the measured gaps in Chen and Kaltsoyannis, J. Phys. Chem. C 126, 11426, 2022; Lukens et al., Chemical Science, 2023; and Itoh et al., Journal of Luminescence, 2009).", "With spin–orbit coupling a gap in r²SCAN+U is usually too narrow, so it needn't be nearer the real one than the gap without.", "r²SCAN+U can choose the wrong magnetic order, or give one to a crystal that really has none."], "caution": "The crystal's structure or ground state is in some doubt; see the notes after the results.", "values": {"refractive_index_at_long_wavelengths": 1.95, "electronic_permittivity": 3.82, "refractive_index_at_589_nm": 1.99, "refractive_index_at_589_nm_by_polarisation": {"at 18° from c": 1.98, "along b": 1.99, "at 17° from a": 2.0}, "birefringence_at_long_wavelengths": 0.014, "birefringence_at_589_nm": 0.014, "abbe_number": 39, "onset_of_direct_absorption_at_1_per_μm_eV": 5.45, "onset_above_band_gap_eV": 1.55, "onset_of_direct_absorption_at_10_per_μm_eV": 5.78, "direct_absorption_at_589_nm_per_μm": 0, "efficiency_of_an_ideal_solar_cell_0.5_μm_thick_by_direct_absorption_percent": 0.0}, "structure": {"cell": {"a": 5.883, "b": 5.985, "c": 10.207, "beta": 124.99}, "sites": [["Sr", "4e", 0.2388, 0.0417, 0.749], ["In", "2a", 0, 0, 0], ["U", "2d", 0.5, 0, 0.5], ["O", "4e", 0.1624, 0.2053, 0.4545], ["O", "4e", 0.2467, 0.7098, 0.4515], ["O", "4e", 0.3405, 0.0291, 0.2515]], "relaxed_in": "r²SCAN+U (U = 1 eV on uranium)", "starting_structure": "a calculated one from the Alexandria database"}, "ground_state": {"method": "r²SCAN+U", "program": "dft", "energy_above_hull_meV_per_atom": 0, "magnetic_order": "antiferromagnetic", "kind_of_order_is_decided_in_this_method": false}, "notes_on_the_results": {"notes": ["Every transition is moved up by 1.27 eV, which makes the least direct gap 3.90 eV, as in HSE06. That is also its band gap.", "The transition across r²SCAN+U's least direct gap, at the zone-boundary point k = (0, 0.5, 0.5), is forbidden or nearly so: its Kane energy 2|p|²/m is under 0.01 eV. No transition at that point up to 3.0 eV higher has a mean Kane energy of 1 eV.", "Direct absorption that is under 1 per μm, but can still matter in a thick piece, begins at the least direct gap of 3.90 eV.", "Some polarisation reaches 1 per μm at 5.38 eV, and at 5.51 eV all of them do, a spread of 0.13 eV. The first polarisation lies along c and the last nearly perpendicular to the bc plane, 82° apart.", "Up to 11 eV, the mean ε₂, smoothed by 0.1 eV, has peaks of 4.4 at 7.8 eV and 5.2 at 9.6 eV.", "The remaining notes are on the crystal's structure and ground state.", "The magnetic order is undecided, since the lowest states are too close to rank with confidence.", "The gap depends on the order: in r²SCAN+U and on the same k-points, another state, with a net moment of 1.0 μB per formula unit, has a gap that is 0.11 eV narrower."]}, "run_times": {"this_property": ["HSE06 single point with band energies, 2 runs (20 atoms, 24 k-points, bands at 4 k-points, spin-polarised): 6.1 to 10 min each on 16 vCPUs (Intel Xeon).", "PBEsol+U single point, 2 runs (20 atoms, 8 k-points, spin-polarised): 13 to 15 s each on 4 vCPUs (AMD EPYC).", "PBEsol+U search for the lowest filling of the orbitals (20 atoms, 8 k-points, spin-polarised, light settings): 25 s on 4 vCPUs (Intel Xeon).", "r²SCAN+U single point with independent-particle optics, 2 runs (20 atoms, 140 k-points, spin-polarised): 1.8 min (1 k-point for the optics, 77 empty bands) and 29 min (107 empty bands, k·p interpolation between the k-points) on 16 vCPUs (Intel Xeon).", "Together these used 13 vCPU-hours."]}}